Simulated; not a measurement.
{"material": "amorphous SiO₂/largely crystalline HfO₂ with an oxide layer of 75% Sc and 25% Mg", "family": "dipole layers between amorphous silica and largely crystalline hafnia", "design": {"dopant": "Mg", "codopant": "Sc", "share": 75}, "added_cations_1e14_per_cm2": {"Mg": 1.81, "Sc": 5.44}, "method": "Learned potentials made this structure. NEP89 quenched the two films, and PET-MAD relaxed them, and then, with every mass set to 25 u, melted the middle of the stack at 5000 K, held it at 3200 K for 4.5 ps, cooled it to 1400 K in 9 ps and then to 100 K, and relaxed it. r²SCAN at 500 eV (PAW, Γ point, dipole correction) then relaxed it for up to 12 steps, towards 0.12 eV/Å. Atoms tagged 0 stayed where the potentials put them, and those tagged 2 moved as one body. The undoped stacks' and crystalline oxides' values were calculated beforehand in the DFT code, with the same PAW files. A threshold shift is the vacuum step of a blank, which is the same stack with a layer of HfO₂, less this stack's.", "check_against_measurements": "This method missed its check: for six elements, differences between mean shifts were 0.32 V off, where 0.25 was allowed and predicting no change gives 0.44. That supports a large change's direction, and not its size. The other quantities are unchecked. Measured with Sc alone, in other stacks: −0.05 V for a whole film of its oxide, with fixed charge taken out (Adachi et al., ECS Transactions 11(4), 157, 2007).", "limits": "There is no silicon channel, gate metal or fixed charge, and the layer was put at the interface by hand. The potentials have no explicit long-range electrostatics. PET-MAD's energies favour large dipoles more than r²SCAN's do, so it probably exaggerates differences between layers. The slab's free faces can set its gap. The melt's height is fixed by an assumed volume for each oxide, which the added thickness mostly repeats.", "note": "This is one small glass. Its step scatters from glass to glass by 0.6 to 1.2 V, depending on the layer, so only the mean of many is a prediction. A state's shares are as the DFT code divides it among the atoms, and another division would give other shares.", "zero_of_the_shifts": "The blank only adds HfO₂ to HfO₂, which should shift nothing, yet its vacuum step lies 0.26 ± 0.05 V from that of the stack with no layer, for an unknown cause. So the zero of these shifts is unsure by about that much, and those from the blank were mostly more negative than the measured ones. This layer's mean shift is negative from the blank and positive from the stack with no layer, so the calculation doesn't show which way it moves a threshold.", "threshold_shift_of_all_cells_V": {"mean": -0.183, "standard_error": 0.07, "cells": 128, "mean_from_the_stack_with_no_layer": 0.082}, "r2SCAN": {"vacuum_step_hafnia_less_silica_eV": -1.928, "slab_gap_eV": 3.809, "highest_filled_state_shares": {"O": 0.95, "Si": 0.04, "Hf": 0.0, "Sc": 0.0, "Mg": 0.01}, "lowest_empty_state_shares": {"O": 0.41, "Si": 0.0, "Hf": 0.58, "Sc": 0.02, "Mg": 0.0}, "threshold_shift_V": 0.301, "largest_force_left_eV_per_angstrom": 0.085, "dopants": {"Mg": {"effective_coordination_number": 3.84, "oxygen_bond_angstrom": 1.981, "share_of_its_oxygens_on_Si": 0.88, "share_of_its_oxygens_on_Hf": 0.12}, "Sc": {"effective_coordination_number": 4.73, "oxygen_bond_angstrom": 2.066, "share_of_its_oxygens_on_Si": 0.7, "share_of_its_oxygens_on_Hf": 0.35}}, "Si_O_Si_bridges": 40, "oxygens_on_one_Si": 18, "O_O_bonds": 0}, "structure_from_the_learned_potentials": {"cell_angstrom": [10.5, 10.5, 29.0], "elements": "O O O Si O Si Si Si O O O O O O Si O Si Si O O O O O O Si O Si O O Si Si Si O Si O O O Si Si O O O O O O O O Si O O O Si O Si O O O O O O Si O Si O Si O Si O Si O Si O O O O O O O Hf O O O O O O Hf Hf Hf O Hf O Hf O O Hf O O O O O O O O O O Hf O O Hf O O O O Hf O Hf Hf O O O O Hf O Hf O O Hf O O O Hf Hf O O Hf Hf Hf Hf O Hf Hf O O Hf Sc Mg O O O Sc O O O Sc Sc O Sc O Sc O O Mg O", "tags": "1010001111111110011110001100010101011111001110111010111000000010011100001121121121221222111112221212112112221122111122222121122111112122222122211111111111111111111", "positions_angstrom": [[6.846, 7.526, 11.627], [4.009, 0.845, 5.966], [9.495, 1.534, 12.91], [4.506, 9.771, 6.081], [3.148, 3.468, 6.433], [2.521, 4.906, 7.029], [3.937, 5.165, 9.927], [8.398, 3.05, 9.283], [3.811, 10.006, 11.448], [1.651, 8.327, 10.325], [9.229, 4.241, 15.915], [0.441, 5.767, 14.886], [2.815, 5.95, 10.788], [6.343, 10.241, 12.486], [5.282, 10.467, 11.225], [4.399, 2.02, 8.326], [7.486, 9.611, 6.272], [5.216, 2.582, 9.594], [1.545, 0.747, 13.597], [4.14, 3.592, 10.296], [4.698, 1.155, 13.772], [7.993, 0.663, 6.131], [10.472, 0.589, 6.515], [8.596, 8.468, 5.858], [5.662, 10.366, 14.103], [8.036, 6.54, 9.533], [9.773, 7.464, 6.414], [3.448, 8.718, 5.369], [9.188, 4.302, 8.543], [0.102, 0.372, 12.908], [3.411, 1.947, 7.028], [9.532, 7.168, 9.453], [0.634, 7.739, 5.524], [8.738, 2.927, 12.479], [2.069, 1.305, 7.686], [0.936, 6.956, 12.426], [0.209, 6.18, 10.009], [6.79, 9.344, 16.268], [1.43, 6.802, 10.923], [1.15, 3.258, 14.94], [2.666, 6.396, 6.321], [0.243, 10.16, 8.911], [9.539, 8.495, 10.46], [6.729, 3.098, 9.206], [9.634, 4.074, 13.264], [9.349, 5.873, 6.341], [6.028, 9.87, 9.94], [4.329, 4.604, 14.784], [0.585, 0.034, 11.394], [8.902, 1.745, 8.409], [5.408, 1.602, 10.901], [9.834, 4.478, 7.054], [5.471, 5.556, 10.416], [10.403, 4.233, 14.69], [8.865, 3.036, 10.828], [1.863, 9.152, 7.21], [10.144, 7.732, 7.99], [6.03, 9.548, 5.499], [9.42, 3.087, 6.249], [0.948, 4.583, 7.203], [9.185, 1.55, 6.809], [3.348, 5.159, 8.387], [6.548, 6.775, 10.241], [7.209, 9.273, 7.835], [2.166, 7.961, 6.095], [5.725, 0.148, 15.914], [0.426, 9.397, 10.291], [0.035, 2.593, 18.049], [1.078, 0.036, 7.571], [4.611, 9.432, 7.678], [5.838, 8.989, 8.633], [5.655, 7.423, 9.021], [2.987, 4.205, 19.878], [4.145, 3.695, 16.114], [1.554, 4.279, 23.578], [3.129, 0.743, 15.967], [8.066, 7.712, 19.44], [3.993, 0.77, 23.628], [10.01, 0.494, 18.331], [8.542, 7.199, 14.209], [1.59, 2.532, 21.621], [7.232, 3.026, 12.932], [1.553, 0.779, 23.575], [6.806, 7.774, 23.579], [0.571, 0.933, 19.966], [5.431, 4.273, 22.105], [0.183, 4.276, 22.103], [8.099, 6.022, 23.203], [5.666, 4.205, 19.925], [6.821, 2.426, 19.533], [10.244, 9.114, 18.968], [9.591, 4.387, 17.947], [3.991, 3.637, 13.552], [3.996, 4.272, 23.629], [5.431, 0.771, 22.106], [9.244, 0.775, 23.631], [5.739, 5.475, 14.772], [1.592, 9.524, 21.62], [3.158, 2.191, 18.349], [9.247, 4.274, 23.628], [0.434, 0.17, 16.658], [8.206, 9.38, 17.13], [9.562, 2.527, 21.813], [8.101, 6.088, 17.465], [0.136, 6.115, 18.258], [8.097, 9.522, 23.204], [9.567, 9.527, 21.815], [4.314, 2.522, 21.815], [7.072, 9.521, 19.531], [0.345, 4.262, 19.952], [6.841, 6.025, 21.619], [9.565, 6.024, 21.809], [2.737, 7.477, 19.525], [4.237, 4.059, 18.197], [5.639, 7.835, 19.966], [1.804, 5.769, 19.507], [8.096, 2.524, 23.205], [4.316, 9.521, 21.812], [6.842, 9.518, 21.622], [6.806, 4.276, 23.575], [1.555, 7.773, 23.572], [4.431, 0.784, 17.497], [1.592, 6.021, 21.616], [1.968, 9.542, 16.283], [5.819, 9.482, 17.93], [4.316, 6.022, 21.812], [0.18, 0.778, 22.105], [5.698, 0.705, 19.978], [3.374, 7.749, 16.574], [5.696, 2.476, 17.907], [4.223, 8.003, 18.432], [1.569, 2.616, 19.515], [9.247, 7.772, 23.625], [6.325, 7.764, 16.056], [0.183, 7.773, 22.1], [5.434, 7.771, 22.105], [2.847, 6.021, 23.201], [2.846, 2.524, 23.204], [3.996, 7.771, 23.629], [6.842, 6.007, 19.318], [2.847, 9.52, 23.203], [6.839, 2.522, 21.622], [6.803, 0.773, 23.575], [9.478, 7.803, 17.784], [0.183, 7.673, 14.052], [2.917, 9.752, 13.089], [0.507, 7.937, 16.412], [8.126, 0.831, 19.111], [5.198, 6.01, 18.138], [7.597, 5.999, 15.423], [7.176, 9.624, 14.591], [9.834, 9.483, 13.363], [3.216, 9.786, 18.078], [7.91, 8.672, 12.887], [1.882, 6.303, 16.166], [8.049, 4.111, 19.142], [4.623, 7.377, 15.001], [2.523, 5.176, 17.658], [2.751, 2.145, 14.542], [4.618, 9.077, 14.054], [3.282, 5.865, 14.761], [5.416, 2.638, 12.669], [1.946, 8.691, 14.456]]}, "structure_after_r2SCAN": {"cell_angstrom": [10.5, 10.5, 29.0], "elements": "O O O Si O Si Si Si O O O O O O Si O Si Si O O O O O O Si O Si O O Si Si Si O Si O O O Si Si O O O O O O O O Si O O O Si O Si O O O O O O Si O Si O Si O Si O Si O Si O O O O O O O Hf O O O O O O Hf Hf Hf O Hf O Hf O O Hf O O O O O O O O O O Hf O O Hf O O O O Hf O Hf Hf O O O O Hf O Hf O O Hf O O O Hf Hf O O Hf Hf Hf Hf O Hf Hf O O Hf Sc Mg O O O Sc O O O Sc Sc O Sc O Sc O O Mg O", "tags": "1010001111111110011110001100010101011111001110111010111000000010011100001121121121221222111112221212112112221122111122222121122111112122222122211111111111111111111", "positions_angstrom": [[6.809, 7.5, 11.618], [4.009, 0.845, 5.966], [9.338, 1.427, 12.844], [4.506, 9.771, 6.081], [3.148, 3.468, 6.433], [2.521, 4.906, 7.029], [3.922, 5.148, 9.926], [8.379, 3.048, 9.265], [3.719, 9.986, 11.446], [1.632, 8.278, 10.295], [9.012, 4.16, 15.865], [0.24, 5.672, 14.822], [2.794, 5.918, 10.795], [6.204, 10.2, 12.517], [5.193, 10.436, 11.216], [4.399, 2.02, 8.326], [7.486, 9.611, 6.272], [5.202, 2.572, 9.599], [1.373, 0.674, 13.645], [4.126, 3.578, 10.306], [4.549, 1.112, 13.802], [7.993, 0.663, 6.131], [10.472, 0.589, 6.515], [8.596, 8.468, 5.858], [5.482, 10.308, 14.117], [8.02, 6.511, 9.523], [9.773, 7.464, 6.414], [3.448, 8.718, 5.369], [9.188, 4.302, 8.543], [-0.033, 0.29, 12.895], [3.411, 1.947, 7.028], [9.515, 7.138, 9.433], [0.634, 7.739, 5.524], [8.609, 2.84, 12.435], [2.069, 1.305, 7.686], [0.885, 6.913, 12.394], [0.185, 6.14, 9.979], [6.535, 9.235, 16.26], [1.399, 6.76, 10.899], [0.959, 3.176, 14.99], [2.666, 6.396, 6.321], [0.243, 10.16, 8.911], [9.521, 8.464, 10.425], [6.712, 3.084, 9.199], [9.501, 3.966, 13.236], [9.349, 5.873, 6.341], [5.99, 9.844, 9.962], [4.105, 4.503, 14.757], [0.562, -0.069, 11.428], [8.902, 1.745, 8.409], [5.337, 1.565, 10.894], [9.834, 4.478, 7.054], [5.453, 5.544, 10.406], [10.215, 4.135, 14.676], [8.816, 3.007, 10.812], [1.863, 9.152, 7.21], [10.144, 7.732, 7.99], [6.03, 9.548, 5.499], [9.42, 3.087, 6.249], [0.948, 4.583, 7.203], [9.185, 1.55, 6.809], [3.348, 5.159, 8.387], [6.536, 6.752, 10.226], [7.209, 9.273, 7.835], [2.166, 7.961, 6.095], [5.485, 0.043, 15.945], [0.407, 9.35, 10.266], [-0.332, 2.418, 18.004], [1.078, 0.036, 7.571], [4.611, 9.432, 7.678], [5.838, 8.989, 8.633], [5.655, 7.423, 9.021], [2.624, 4.033, 19.854], [3.877, 3.576, 16.071], [1.152, 4.108, 23.522], [2.898, 0.607, 15.969], [7.73, 7.538, 19.381], [3.59, 0.599, 23.572], [9.646, 0.304, 18.272], [8.369, 7.158, 14.245], [1.187, 2.361, 21.566], [7.1, 2.944, 12.876], [1.15, 0.608, 23.519], [6.403, 7.602, 23.523], [0.196, 0.761, 19.915], [5.028, 4.102, 22.049], [-0.22, 4.105, 22.047], [7.696, 5.851, 23.147], [5.298, 4.037, 19.88], [6.488, 2.259, 19.491], [9.906, 8.936, 18.947], [9.268, 4.235, 17.917], [3.783, 3.547, 13.516], [3.593, 4.101, 23.573], [5.028, 0.6, 22.05], [8.841, 0.604, 23.575], [5.512, 5.364, 14.739], [1.189, 9.353, 21.565], [2.835, 2.027, 18.33], [8.844, 4.103, 23.572], [0.154, 0.014, 16.649], [7.938, 9.283, 17.148], [9.159, 2.356, 21.757], [7.802, 5.941, 17.413], [-0.191, 5.967, 18.23], [7.694, 9.351, 23.148], [9.164, 9.356, 21.759], [3.911, 2.351, 21.759], [6.751, 9.341, 19.499], [-0.025, 4.088, 19.888], [6.438, 5.853, 21.563], [9.162, 5.853, 21.753], [2.4, 7.288, 19.489], [3.899, 3.889, 18.179], [5.295, 7.662, 19.93], [1.456, 5.595, 19.471], [7.693, 2.353, 23.15], [3.913, 9.35, 21.757], [6.439, 9.347, 21.566], [6.403, 4.105, 23.519], [1.152, 7.602, 23.516], [4.159, 0.62, 17.525], [1.189, 5.85, 21.56], [1.716, 9.431, 16.257], [5.528, 9.28, 17.897], [3.913, 5.851, 21.756], [-0.223, 0.606, 22.049], [5.311, 0.543, 19.903], [3.121, 7.627, 16.536], [5.378, 2.332, 17.868], [3.884, 7.848, 18.418], [1.202, 2.431, 19.452], [8.844, 7.601, 23.569], [6.101, 7.657, 15.987], [-0.22, 7.602, 22.044], [5.031, 7.6, 22.05], [2.444, 5.85, 23.145], [2.443, 2.352, 23.148], [3.593, 7.6, 23.573], [6.508, 5.843, 19.25], [2.444, 9.349, 23.147], [6.436, 2.351, 21.566], [6.4, 0.602, 23.519], [9.2, 7.646, 17.713], [0.031, 7.579, 13.996], [2.76, 9.7, 13.058], [0.266, 7.804, 16.384], [7.778, 0.664, 19.129], [4.878, 5.852, 18.079], [7.365, 5.912, 15.362], [6.995, 9.588, 14.631], [9.685, 9.409, 13.346], [2.91, 9.631, 18.081], [7.762, 8.652, 12.933], [1.646, 6.167, 16.142], [7.69, 3.951, 19.075], [4.375, 7.29, 14.955], [2.188, 4.993, 17.63], [2.579, 2.071, 14.575], [4.445, 9.012, 14.042], [3.057, 5.756, 14.748], [5.264, 2.586, 12.668], [1.769, 8.611, 14.43]]}, "run_times": ["melt and quench of 2 cells with the learned potential PET-MAD, 64 runs (163 atoms): 2,967 to 6,470 s each on 4 vCPUs (AMD EPYC, Intel Xeon).", "r²SCAN relaxation, 128 runs (163 atoms): 99 to 826 s each on 16 vCPUs (AMD EPYC, Intel Xeon).", "HSE06 single point, 4 runs (163 atoms): 669 to 952 s each on 16 vCPUs (Intel Xeon)."]}